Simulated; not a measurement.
{"formula": "BaF2", "space_group": "Fm-3m", "property": "the electronic and static permittivities, Born charges and optical vibrations at Γ", "method": {"name": "the dielectric response, starting from the crystal as relaxed in r²SCAN+D4", "program": "our DFT code", "run_in": "r²SCAN+D4", "as_run": ["Our DFT code calculated the response to a field by perturbation theory in r²SCAN, and the vibrations at Γ from displacements in r²SCAN+D4, for the relaxed crystal."], "by_quantity": ["birefringence: r²SCAN, of the electrons alone, at long wavelengths; in size", "electronic permittivity: r²SCAN", "refractive index: r²SCAN, of the electrons alone, at long wavelengths"], "in_general": "Perturbation theory gives the electronic permittivity and, except in most magnets, the Born charges. Where it can't take the ground state's functional, another stands in. Harmonic vibrations give the ions' part. Against measurements, r²SCAN's electronic permittivity was typically 5% off (HSE06's 2%), at worst 31% high or 66% low, and the top frequency 3%. Across 120 crystals, r²SCAN's static permittivity was typically 4% off below 20, and 21% above. Our DFT code gives the electrons' response and force constants. A repeat uses VASP. Our own scripts take slopes where runs give only forces or Berry phases, impose symmetry and sum rules, find the modes, and apply Gonze and Lee's formulas."}, "notes": ["Our DFT code calculated the response to a field by perturbation theory in r²SCAN, and the vibrations at Γ from displacements in r²SCAN+D4, for the relaxed crystal."], "values": {"electronic_permittivity": "2.28 (in r²SCAN)", "static_permittivity": 7.6, "refractive_index": "1.508 (in r²SCAN)", "birefringence": "0 (in r²SCAN)", "lowest_optical_vibration_at_Γ_in_cm⁻¹": 188, "highest_vibration_at_Γ_without_the_longitudinal_shift_in_cm⁻¹": 245, "highest_vibration_at_Γ_with_the_longitudinal_shift_in_cm⁻¹": 343}, "structure": {"cell": {"a": 6.183}, "sites": [["Ba", "4a", 0, 0, 0], ["F", "8c", 0.25, 0.25, 0.25]], "relaxed_in": "r²SCAN+D4", "starting_structure": "a measured one from the Crystallography Open Database"}, "notes_on_the_results": {"notes": ["Electronic permittivity ε∞, with the ions held: 2.28. Well below the gap and above the vibrations, the mean gives a refractive index of 1.508.", "Born charges in e, as means over directions: Ba +2.59, F −1.29.", "Static permittivity, with the ions free and the cell held: 7.59. The ions' part comes from the vibration at 188 cm⁻¹, whose kinetic energy is 78% F and 22% Ba.", "Optical vibrations at Γ, without the longitudinal shift, in cm⁻¹: 188* (×3), 245 (×3). Those marked * are infrared-active. The lowest one's kinetic energy is 78% F and 22% Ba, and the highest one's 100% F. With the field that a long polar wave brings, the highest frequency in any direction is 343 cm⁻¹, and that vibration's kinetic energy is 78% F and 22% Ba."]}, "run_times": {"this_calculation": ["Our DFT code, r²SCAN+D4 finite-difference Γ-point phonons with their ground state (3 atoms, 6×6×6 k-mesh): 23 s on 4 vCPUs (Intel Xeon).", "Our DFT code, r²SCAN DFPT permittivity and Born charges with their ground state (3 atoms, 6×6×6 k-mesh): 13 s on 4 vCPUs (Intel Xeon).", "Together these used 2.4 vCPU-minutes."]}}